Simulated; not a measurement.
{"formula": "CoGa2S4", "space_group": "I-4", "property": "piezoelectric response", "method": {"name": "r²SCAN, from the Berry phases and stresses of strained cells, the Born charges and the vibrations at Γ, at 0 K, with those charges from Berry phases, and with the electronic permittivity in PBEsol+U (U = 3.32 eV on Co), in its magnetic order and averaged over that order's domains", "program": "dft", "known_error": "In our tests of r²SCAN on three crystals like wurtzite, d₃₃ was 2 to 20% from the measured one, and a soft crystal's coefficients, or those whose electrons' and atoms' parts largely cancel, can be much further off; none of those tests was on a magnet."}, "notes": ["The coefficients are the independent ones of one structural domain, in Voigt's notation, with x along a and y in the plane of a and b. e is for a held strain, and d for a free crystal.", "The remaining notes are on the crystal's structure and ground state.", "r²SCAN can choose the wrong magnetic order, or give one to a crystal that really has none."], "caution": "Some of these results are doubtful; see the notes after them.", "values": {"largest_longitudinal_e_C_per_m2": 0.09, "largest_longitudinal_d_pC_per_N": 1.2, "largest_shear_d_pC_per_N": 2.4, "size_of_hydrostatic_d_pC_per_N": 0.0, "largest_longitudinal_g_mV_m_per_N": 14.5, "largest_thickness_coupling_k2_percent": 0.1, "largest_shear_thickness_coupling_k2_percent": 0.2, "largest_clamped_film_e31f_C_per_m2": 0.1, "largest_harvesting_figure_GPa": 0.1, "e_C_per_m2": {"e14": 0.0, "e15": 0.09, "e31": 0.04, "e36": -0.05}, "d_pC_per_N": {"d14": 0.1, "d15": 2.1, "d31": 1.0, "d36": -1.2}, "elastic_constants_GPa": {"C11": 73.1, "C12": 37.2, "C13": 39.2, "C33": 81.2, "C44": 43.4, "C66": 44.9, "C16": 0.1}}, "structure": {"cell": {"a": 5.275, "c": 10.401}, "sites": [["Co", "2a", 0, 0, 0], ["Ga", "2b", 0, 0, 0.5], ["Ga", "2c", 0, 0.5, 0.25], ["S", "8g", 0.2452, 0.2546, 0.872]], "relaxed_in": "r²SCAN", "starting_structure": "a calculated one from the Materials Project"}, "ground_state": {"method": "r²SCAN", "program": "dft", "energy_above_hull_meV_per_atom": 0, "magnetic_order": "antiferromagnetic"}, "notes_on_the_results": {"notes": ["Perturbation theory here doesn't take r²SCAN with spin, so the electronic permittivity, on which k² and g rest in part, is PBEsol+U's. HSE06 gave no electronic permittivity. The response to a field didn't converge with the k-points of our usual mesh, and no finer one was run. So PBEsol stood in for HSE06, with a U of 3.32 eV on Co. In our tests PBEsol+U's value was 8 to 34% above HSE06's in seven magnets, and 81% in one with a narrow gap, so it doesn't compare well with another crystal's in HSE06.", "The longitudinal e is largest in size along (x, y, z) = (0.08, 0.81, 0.58), at −0.09 C/m². Of that, +0.15 comes from the electrons with the atoms held, and −0.24 from the atoms' shifts.", "A plate's most nearly longitudinal thickness vibration has a coupling k² of up to 0.1%, with the plate's normal along (x, y, z) = (0.06, 0.88, 0.47). Along it, the static permittivity with the cell held is 9.4, and the stiffness against stretching is 92 GPa. A shear thickness vibration's k² is up to 0.2%, with the normal along a. Its motion is along (x, y, z) = (0.00, 0.00, 1.00), with an e of 0.09 C/m² in size and a stiffness at zero field of 43.4 GPa. The static permittivity along that normal is 9.4.", "In a film that its substrate holds in the plane, the transverse coefficient e₃₁,f, which is the charge on its faces for a stretch in the plane, is up to 0.10 C/m² in size, with the film's normal along (x, y, z) = (0.37, 0.83, 0.41). With that normal, e₃₁,f is +0.10 C/m² for a stretch along (x, y, z) = (0.56, −0.55, 0.61), against 0.00 for one across that. Of the +0.10, −0.01 comes from the electrons with the atoms held, and +0.11 from the atoms' shifts, to which the vibration at 351 cm⁻¹ (79% S and 16% Ga, by kinetic energy) gives +0.16. The harvesting figure e₃₁,f²/ε is up to 0.1 GPa, with the normal along (x, y, z) = (0.38, 0.83, 0.40), where the film's relative permittivity is 9.4.", "In size, the largest longitudinal d is 1.2 pC/N, along (x, y, z) = (0.07, 0.81, 0.58). The largest voltage coefficient g of a plate with electrodes on its faces, which is d over the free crystal's permittivity, both along its normal, is 14.5 mV m/N, along (x, y, z) = (0.07, 0.82, 0.57). The largest shear coefficient of any cut is 2.4 pC/N in size, with the field along c, and the shear in the plane normal to the field. The crystal isn't polar, so an equal pressure on all sides gives no polarisation.", "No total e here reaches 0.1 C/m², and two programs' values can differ by 0.02 C/m², so e and the figures that follow from it are rough.", "For comparison, the crystal was relaxed again and calculated wholly in PBEsol, with a U of 3.32 eV on Co. Its volume there is 2.1% smaller. That gives a largest longitudinal e of 0.09 C/m² and d of 1.4 pC/N. That relaxation, and any run in PBEsol with phonons or Berry phases, count in this record's times, but not in its values.", "The remaining notes are on the crystal's structure and ground state.", "Without a U, the gap in r²SCAN of a compound with moments on an open d shell can be several times too narrow."]}, "run_times": {"this_property": ["r²SCAN finite-difference Γ-point phonons with their ground state (14 atoms, 60 k-points, spin-polarised): 18 min on 16 vCPUs (AMD EPYC).", "r²SCAN single point with Berry-phase polarisation, 56 runs (14 atoms, spin-polarised): from 74 s (90 k-points) to 2.6 min (168 k-points) on 16 vCPUs (AMD EPYC), summing to 96 min.", "HSE06 single point (14 atoms, 18 k-points, spin-polarised): 30 s on 16 vCPUs (AMD EPYC).", "HSE06 DFPT permittivity and Born charges with their ground state (14 atoms, 18 k-points, spin-polarised): 22 min on 32 vCPUs (AMD EPYC).", "PBEsol+U single point, 6 runs (14 atoms, spin-polarised): from 12 s (24 k-points, light settings) to 17 s (40 k-points) on 4 vCPUs (AMD EPYC), summing to 83 s.", "PBEsol+U single point, 2 runs (14 atoms, 140 k-points, spin-polarised): 13 to 18 s each on 16 vCPUs (AMD EPYC).", "PBEsol+U search for the lowest filling of the orbitals, 3 runs (14 atoms, 12 k-points, spin-polarised, light settings): 11 to 14 s each on 4 vCPUs (AMD EPYC), summing to 37 s.", "PBEsol+U single point with band energies, 6 runs (14 atoms, 140 k-points, spin-polarised): from 17 s (bands at 15 k-points) to 38 s (bands at 142 k-points) on 16 vCPUs (AMD EPYC), summing to 2.6 min.", "PBEsol+U DFPT permittivity and Born charges with their ground state (14 atoms, 18 k-points, spin-polarised): 65 s on 16 vCPUs (AMD EPYC).", "PBEsol+U DFPT permittivity and Born charges with their ground state (14 atoms, 60 k-points, 672-point k-mesh for the field's response in a reduced basis, spin-polarised): 7.2 min on 32 vCPUs (Intel Xeon).", "PBEsol+U relaxation (14 atoms, 40 k-points, spin-polarised, 5 steps): 9 s on 16 vCPUs (AMD EPYC).", "PBEsol+U DFPT Γ-point phonons, permittivity and Born charges with their ground state (14 atoms, 60 k-points, spin-polarised): 29 min on 16 vCPUs (AMD EPYC).", "PBEsol+U single point with Berry-phase polarisation, 13 runs (14 atoms, 168 k-points, spin-polarised): 78 s to 1.8 min each on 16 vCPUs (AMD EPYC), summing to 20 min.", "Together these used 61 vCPU-hours."]}}